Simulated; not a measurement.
{"formula": "Ba12PtAg6", "space_group": "R-3", "property": "electric field gradients and quadrupole couplings", "method": {"name": "r²SCAN", "program": "our DFT code", "known_error": "In our tests on 74 crystals, 83 quadrupole couplings of various elements lay typically 10% from the measured ones, and within 25% four times in five, though small ones can be far off."}, "notes": ["The gradients are for atoms at rest. Vzz is the tensor's principal value of largest size. A coupling is the size of eQVzz/h, for the isotope's tabulated quadrupole moment Q (Stone, IAEA, INDC(NDS)-0833, 2021). A site's number counts its element's sites in the structure's order. The gradients are calculated with harder PAW data than usual, which can change the gradients at elements other than Pt by about a tenth.", "Spin–orbit coupling is left out, which can move the gradients at and beside Pt. In our tests it moved some heavy elements' by next to nothing, and Bi's in Bi₂Se₃ by over half.", "The gradient at Pt is what is left of large parts that cancel. In our repeats of gradients over 0.3 × 10²¹ V/m² that passed our other checks, our DFT code's and VASP's sizes differed by over a quarter at 3 of 36 sites of Pd and 12 of 55 of Pt."], "caution": "Some of these results are doubtful; see the notes after them.", "values": {"sites": {"Ba1": {"Vzz_1e21_V_per_m2": -3.96, "asymmetry": 0.98, "isotope": "137Ba", "quadrupole_coupling_size_MHz": 22.6, "highest_NQR_line_MHz": 13.0}, "Ba2": {"Vzz_1e21_V_per_m2": 3.46, "asymmetry": 0.82, "isotope": "137Ba", "quadrupole_coupling_size_MHz": 19.7, "highest_NQR_line_MHz": 10.9}, "Ag": {"Vzz_1e21_V_per_m2": -5.04, "asymmetry": 0.88}}}, "structure": {"cell": {"a": 14.725, "c": 13.959}, "sites": [["Ba", "18f", 0.0269, 0.2149, 0.3935], ["Ba", "18f", 0.0402, 0.1954, 0.8818], ["Pt", "3a", 0, 0, 0], ["Ag", "18f", 0.0468, 0.2689, 0.6454]], "relaxed_in": "r²SCAN", "starting_structure": "a calculated one from the Alexandria database"}, "ground_state": {"method": "r²SCAN", "program": "our DFT code", "energy_above_hull_meV_per_atom": 54, "magnetic_order": "none"}, "notes_on_the_results": {"notes": ["By Löwdin's projections, Pt's d orbitals hold 9.17 electrons, and dxy + dx²−y² − (dxz + dyz)/2 − dz² is −0.02, with z along the axis of Vzz. These counts move charge from anions to cations, so they compare only between sites with like neighbours, and to about 0.03 electron. A positive imbalance makes Vzz more positive, but uneven p orbitals, which aren't counted, often outweigh it.", "At Ba1, Ba2 and Ag, a coarser mesh of k-points may change the gradient by up to a quarter, or by 0.04 × 10²¹ V/m² where it is small.", "Where the asymmetry is near 1, Vzz's sign and axis say little."]}, "run_times": {"this_property": ["Our DFT code, r²SCAN single point with electric field gradients, 2 runs (19 atoms, 800 eV cutoff): 88 s (5×5×5 k-mesh) and 2.1 min (250 k-points) on 16 vCPUs (Intel Xeon).", "Our DFT code, r²SCAN single point (19 atoms, 5×5×5 k-mesh): 39 s on 16 vCPUs (Intel Xeon).", "Together these used 68 vCPU-minutes."]}}